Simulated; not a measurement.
{"formula": "La7In3", "space_group": "Immm", "property": "optical response and colour of a metal", "method": {"name": "r²SCAN", "program": "dft", "known_error": "In our tests on 21 metals, its reflectance near 633 nm missed the measured one by 4 percentage points in the median, but by 19 to 28 in copper, TiN and AuAl₂, and in an earlier test by 38 in VN."}, "notes": ["The spectrum is that of independent particles, without local fields or spin–orbit coupling. The free electrons' damping isn't calculated, but taken as 0.1 eV. The transitions between bands are smeared by 0.1 eV, and their lifetimes, which would smooth peaks and dips, are left out.", "A reflectance is a flat surface's at normal incidence, and the colour is that of its mirror reflection in daylight. They and ε are means over polarisations. The film is free-standing and has that mean ε, and the sunlight is AM1.5G. The sphere is far smaller than the wavelength, and a value for a range is a mean over photon energy.", "r²SCAN misplaces the f levels of La, so the transitions from or to them are unreliable.", "The lowest plasmon is taken as the first energy at which ε₁ rises through zero with an ε₂ under 2, or under 5 if that zero is sharp. The strongest peak of energy loss can lie far higher. Over 8 eV ε₁ often grazes zero, so the plasmon can be many eV wide, and another zero could have counted. Its energy hasn't been tested against measurement."], "structure": {"cell": {"a": 5.549, "b": 7.088, "c": 16.586}, "sites": [["La", "2a", 0, 0, 0], ["La", "4j", 0.5, 0, 0.2947], ["La", "8l", 0, 0.2224, 0.4004], ["In", "2d", 0.5, 0, 0.5], ["In", "4i", 0, 0, 0.1977]], "relaxed_in": "r²SCAN", "starting_structure": "a calculated one from the Alexandria database"}, "values": {"unscreened_plasma_energy_of_free_electrons_eV": 2.25, "least_unscreened_plasma_energy_over_polarisations_eV": 1.77, "polarisation_of_plasmon_and_onset": "along b", "lowest_plasmon_eV": 10.79, "interband_onset_eV": null, "reflectance_percent": {"450 nm": 59, "550 nm": 63, "633 nm": 62, "650 nm": 62}, "permittivity_at_633_nm": {"ε1": -6.5, "ε2": 26}, "interband_ε2": {"0.5 eV": 69, "0.75 eV": 54, "1 eV": 41, "1.25 eV": 35, "1.5 eV": 30, "2 eV": 25, "3 eV": 11, "5 eV": 5.5}, "plasmonic_quality_−ε1/ε2_at_633_nm": 0.25, "colour_CIELAB": {"L*": 83, "a*": -1, "b*": 3, "C*": 3}, "sunlight_absorbed_by_an_opaque_piece_percent": 38, "daylight_through_a_10_nm_film_percent": 21, "width_of_hyperbolic_range_eV": 0.0, "absorption_of_a_small_sphere_in_water_um2_per_um3": {"400 to 700 nm": 17, "700 to 1350 nm": 4.5}, "mean_interband_ε2_from_800_to_2500_nm": 44}, "ground_state": {"method": "r²SCAN", "program": "dft", "energy_above_hull_meV_per_atom": 9, "magnetic_order": "none"}, "notes_on_the_results": {"notes": ["The free electrons' plasma energy is 2.25 eV (2.3 along a, 2.6 along b and 1.8 along c). The plasmon is given for light polarised along b, where the crystal conducts best. With the transitions between bands, the lowest plasmon lies at 10.79 eV, where that polarisation's ε₁ rises through zero and ε₂, with the free electrons' part, is 0.61.", "For light polarised along b, the ε₂ of the transitions between bands is already over 1 at 0.3 eV, the lowest energy that is looked at, so no onset is given. A clear window, in which it stays under 1 just above the plasmon, is looked for only where the plasmon lies under 5 eV.", "At 633 nm, depending on the polarisation, it reflects 60% along a, 60% along b and 66% along c, a contrast of 6 points.", "The absorption of a small sphere of it in water has no strong, clear peak between 0.5 and 5 eV, but rises to 98 μm² per μm³ by 5 eV. The sphere's plasmon needs ε₁ near −3.5 and a small ε₂.", "From 0.3 eV, the lowest energy that is looked at, to 1.59 eV, ε₁ is negative for one polarisation and positive for another. But to count as hyperbolic it has to be larger in size than ε₂ in both, and no such range is 0.05 eV wide. Within that stretch it comes nearest at 0.92 eV, where ε is −5.0 + 45i along a, −12 + 40i along b and 15 + 51i along c."]}, "run_times": {"this_property": ["r²SCAN single point with independent-particle optics (10 atoms, 200 k-points, 100-point k-mesh for the optics, 233 bands, k·p interpolation between the k-points): 3.0 min on 4 vCPUs (AMD EPYC)."]}}